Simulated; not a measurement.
{"formula": "C12H8CdN2O4S", "space_group": "P-42_1m", "property": "relaxed structure and formation energy", "method": {"name": "r²SCAN+rVV10", "program": "dft", "known_error": "On molecular and organic crystals with hydrogen in our tests, none with a Hubbard U, it put 14 formation energies 0.1 eV per atom below their measured enthalpies, and made volumes 5% too small, on average. Its competing phases and elements may have used any of our builds. Put on one zero, their energies agreed within 0.13 meV per atom in nine of ten, but about one magnetic run in fifty ended in another state."}, "notes": ["The hull is built from a list of measured and predicted phases of these elements, in the same method. Most of those were relaxed by a learned potential and then loosely by DFT, which in a few left the potential's cell as it was.", "The formation energy leaves out zero-point energy, which matters with so much hydrogen.", "An organic compound can lie far above the hull and still keep, since its bonds change only over high barriers.", "The groups are judged by their atoms' distances, and leave out bonds to metals.", "A label such as N1 counts that element's sites, in the structure's order.", "The formation energy is relative to N₂ molecules, H₂ molecules, hcp Cd, graphite, O₂ molecules and orthorhombic S₈.", "Our list of phases has no other structure of this formula, so none was compared.", "The gap in r²SCAN+rVV10 is typically 20 to 30% too narrow, by our tests."], "structure": {"cell": {"a": 6.857, "c": 14.312}, "sites": [["N", "2c", 0, 0.5, 0.1275], ["N", "2c", 0, 0.5, 0.7987], ["H", "4e", 0.2128, 0.7128, 0.1341], ["H", "4e", 0.2116, 0.7116, 0.7937], ["H", "4e", 0.2222, 0.7222, 0.3075], ["H", "4e", 0.222, 0.722, 0.6183], ["Cd", "2c", 0, 0.5, 0.966], ["C", "2c", 0, 0.5, 0.322], ["C", "2c", 0, 0.5, 0.4208], ["C", "2c", 0, 0.5, 0.5055], ["C", "2c", 0, 0.5, 0.6042], ["C", "4e", 0.1191, 0.6191, 0.175], ["C", "4e", 0.1189, 0.6189, 0.7514], ["C", "4e", 0.124, 0.624, 0.2716], ["C", "4e", 0.1241, 0.6241, 0.6546], ["O", "8f", 0.0168, 0.8268, 0.9387], ["S", "2a", 0, 0, 0]], "relaxed_in": "r²SCAN+rVV10", "before_relaxation": {"source": "a measured one from the Crystallography Open Database", "space_group": "P-42_1m", "cell": {"a": 6.831, "c": 14.404}, "sites": [["N", "2c", 0, 0.5, 0.1285], ["N", "2c", 0, 0.5, 0.799], ["H", "4e", 0.1994, 0.6994, 0.1438], ["H", "4e", 0.1988, 0.6988, 0.7842], ["H", "4e", 0.206, 0.706, 0.3036], ["H", "4e", 0.2056, 0.7056, 0.6243], ["Cd", "2c", 0, 0.5, 0.9661], ["C", "2c", 0, 0.5, 0.323], ["C", "2c", 0, 0.5, 0.4226], ["C", "2c", 0, 0.5, 0.5052], ["C", "2c", 0, 0.5, 0.6053], ["C", "4e", 0.1162, 0.6162, 0.1763], ["C", "4e", 0.1157, 0.6157, 0.7516], ["C", "4e", 0.1212, 0.6212, 0.2731], ["C", "4e", 0.1208, 0.6208, 0.6549], ["O", "8f", 0.0106, 0.8288, 0.9398], ["S", "2a", 0, 0, 0]]}}, "values": {"formation_energy_eV_per_atom": -0.234, "energy_above_hull_meV_per_atom": 310, "cohesive_energy_eV_per_atom": 5.11, "band_gap_eV": 2.13, "gap_is_direct": true, "least_direct_gap_eV": 2.13, "density_g_per_cm3": 1.92, "volume_Å3_per_atom": 12.02, "magnetic_order": "none", "covalent_groups_of_non_metals_per_formula_unit": {"C12H8N2": 1, "SO4": 1}, "dimensions_of_bonding": 3, "is_polar": false, "nearest_neighbours_Å": {"H–C": 1.08, "C–C": 1.21, "N–C": 1.34, "O–S": 1.48, "Cd–O": 2.28}, "neighbours": {"N1 and N2": "2 C at 1.34 Å (119° apart) and 1 Cd at 2.31 to 2.39 Å", "H1, H2, H3 and H4": "1 C at 1.08 Å", "Cd": "4 O at 2.28 Å and 2 N at 2.31 and 2.39 Å [CdO₄N₂ octahedron, angles 80 to 100°]", "C1 and C4": "3 C at 1.40 to 1.41 Å", "C2 and C3": "2 C (1 at 1.21 and 1 at 1.41 Å) (180° apart)", "C5 and C6": "1 H at 1.08 Å, 1 N at 1.34 Å and 1 C at 1.38 to 1.39 Å (N–C–C 122 to 123°)", "C7 and C8": "1 H at 1.08 Å and 2 C at 1.38 to 1.40 Å (C–C–C 119°)", "O": "1 S at 1.48 Å and 1 Cd at 2.28 Å (S–O–Cd 133°)", "S": "4 O at 1.48 Å"}, "lowest_mixture_of_other_formulas": [{"formula": "C", "share_of_atoms": 0.375}, {"formula": "NH4HCO3", "space_group": "Pccn", "share_of_atoms": 0.357, "formation_energy_eV_per_atom": -0.965, "structure_is_from": "the Materials Project"}, {"formula": "NH4CH2O2N", "space_group": "Ibam", "share_of_atoms": 0.196, "formation_energy_eV_per_atom": -0.731, "structure_is_from": "the Materials Project"}, {"formula": "CdS", "space_group": "P6_3mc", "share_of_atoms": 0.071, "formation_energy_eV_per_atom": -0.786, "structure_is_from": "the Materials Project"}], "energy_above_that_mixture_meV_per_atom": 310}, "measured": ["Measured at an unlisted temperature: a = 6.831 Å and c = 14.404 Å (Carlucci et al., CrystEngComm, 2003; COD 7204667). The relaxed volume is 0.1% larger. In the measured cell, the relaxed fractional coordinates put every atom but H within 0.05 Å of its measured place, and every H within 0.19 Å. A measured place of H is often rough, above all where it was found with X-rays, which hardly see H and put it too near the atom that it is bonded to."], "notes_on_the_results": {"notes": ["DFT reaches this structure both by itself and after a learned potential has taken the relaxation's first steps. No distortion of lower symmetry was looked for, except any that an order of spins or orbitals brings, so the crystal may be unstable against one.", "Through its 2 N and 4 O, Cd shares corners with 4 S. Through its 4 O, S shares corners with 4 Cd. That count leaves out C.", "No moments survive from a start with parallel spins.", "The band gap is direct, at A."]}, "run_times": {"relaxation_and_ground_state": ["The learned potential PET-MAD, first guess at the structure, which DFT may not use (56 atoms): 16 s on 4 vCPUs (Intel Xeon).", "r²SCAN+rVV10 single point, 3 runs (56 atoms): from 21 s to 27 s (both of those: 16 k-points, spin-polarised) on 16 vCPUs (AMD EPYC), summing to 72 s.", "r²SCAN+rVV10 relaxation, 2 runs (56 atoms): 22 s (8 k-points, 8 steps) and 25 s (16 k-points, 7 steps) on 16 vCPUs (AMD EPYC).", "r²SCAN+rVV10 single point with band energies, 2 runs (56 atoms, 16 k-points): 16 s (bands at 3 k-points) and 19 s (bands at 22 k-points) on 16 vCPUs (AMD EPYC).", "Together these used 42 vCPU-minutes."]}}